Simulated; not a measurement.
{"material": "amorphous Sn₆₂Zn₃₀In₈ oxide", "family": "amorphous oxide semiconductors", "design": {"base": "Sn", "second": "In", "second_percent": 8, "third": "Zn", "third_percent": 30, "fourth": null, "fourth_percent": 0}, "nominal_atomic_percent": {"In": 3.01, "O": 62.41, "Sn": 23.31, "Zn": 11.28}, "method": "One cell of this glass, which learned potentials quenched from the melt and DFT then relaxed. One cell's values scatter about the glass's. Springs kept the hot anions from pairing. So fast a quench leaves more disorder than a real glass has, and the composition may really crystallise or unmix. VASP then calculated the cells in r²SCAN+rVV10 at one k-point, without spin. A cell counts as relaxed if no force is over 0.15 eV/Å. A learned potential proposes how the ions follow a strain or a field, and directions in which it slides are pinned. That can leave one cell's modulus a fifth too high. The moduli are Voigt's averages, an upper bound. Neighbours are counted within 1.32 times the cation's usual distance to its three nearest anions, and their means are over the cations. The mean bond length averages each kind of bond's median. The formation energy is from the elements' crystals and molecules, whose runs had their own cutoff and k-meshes, with no correction. The electrons' responses are plain r²SCAN's. The spectrum is of independent electrons on a finer mesh, with the empty bands raised by HSE06's shift. Tauc's line is fitted where α is 30,000 to 200,000 per cm, and no gap is given where it ends well below the cells' lowest transitions. The index is at 633 nm, from ε∞ in a finite field, with that spectrum's dispersion.", "check_against_measurements": {"summary": "Against measurements on dense films and bulk glasses of oxides and oxynitrides, this method's mean error, and its root-mean-square error in a change, were: density 1% low and 5% (45 cases); Young's modulus 18% low and 21% (29 cases); index 1% high and 3% (34 cases); dielectric constant κ 3% low and 37% (76 cases); Tauc gap 13% low and 23% (31 cases, and 1 with no value). Over amorphous materials of all sorts, they were 1% high and 2% for 50 bond lengths, and 1% high and 13% for 53 coordination numbers. No formation energy or thermal conductivity was compared.", "properties": {"density": {"bar": "met", "least_change_taken_as_resolved": "12%"}, "Young's modulus": {"bar": "missed, with an error in a change of 21% (23% among films), against a bar of 11% and 64% for predicting no change", "least_change_taken_as_resolved": "26%"}, "refractive index": {"bar": "missed, with an error in a change of 4.1% among films, against a bar of 3.5% and 19% for predicting no change", "least_change_taken_as_resolved": "7%"}, "dielectric constant κ": {"bar": "missed, with an error in a change of 37% (45% among films), against a bar of 15% and 90% for predicting no change", "least_change_taken_as_resolved": "57%"}, "mean bond length": {"bar": "missed, with an error in a change of 2.7% among films, against a bar of 2% and 22% for predicting no change", "least_change_taken_as_resolved": "4%"}, "mean coordination number": {"bar": "missed, with an error in a change of 13% (15% among films), against a bar of 10% and 69% for predicting no change", "least_change_taken_as_resolved": "17%"}}}, "atoms_in_the_cell": {"In": 4, "O": 63, "Sn": 23, "Zn": 11}, "density_g_per_cm3": 6.428, "youngs_modulus_gpa": 105.646, "mean_coordination": 5.447, "mean_bond_length_angstrom": 2.061, "formation_energy_ev_per_atom": -1.724, "bulk_modulus_gpa": 116.686, "shear_modulus_gpa": 39.154, "failures": [], "structure_from_the_learned_potential": {"cubic_cell_side_angstrom": 10.838, "positions_angstrom": {"In": [[2.626, 9.396, 2.31], [4.78, 3.78, 0.21], [10.231, 4.711, 8.402], [1.471, 7.143, 0.227]], "O": [[9.502, 6.608, 3.986], [10.551, 5.892, 6.676], [4.649, 1.627, 10.403], [8.986, 0.14, 6.339], [6.091, 7.081, 0.89], [8.614, 2.132, 1.777], [7.844, 9.656, 9.425], [4.58, 8.806, 3.368], [4.724, 9.471, 9.751], [9.808, 3.709, 10.227], [1.457, 5.235, 0.9], [0.934, 8.282, 1.974], [3.943, 6.365, 4.233], [1.253, 5.666, 9.022], [6.242, 0.084, 7.943], [8.369, 2.417, 7.368], [3.105, 7.565, 9.124], [7.7, 9.996, 3.213], [5.184, 2.383, 6.287], [3.246, 0.767, 8.015], [6.283, 7.358, 8.868], [2.083, 9.132, 4.443], [6.67, 3.941, 9.522], [0.347, 3.277, 2.21], [10.794, 2.893, 7.606], [4.03, 9.433, 6.915], [8.729, 7.835, 0.869], [3.444, 7.702, 1.035], [3.43, 0.91, 4.915], [5.735, 1.781, 3.138], [3.161, 2.966, 1.365], [1.188, 5.708, 3.664], [7.566, 5.549, 6.397], [0.074, 8.186, 9.972], [10.367, 8.674, 5.314], [9.66, 8.189, 7.77], [2.799, 3.678, 4.257], [8.551, 4.722, 2.438], [5.95, 10.644, 5.068], [4.28, 5.135, 1.91], [4.004, 0.007, 1.828], [1.521, 0.626, 2.029], [1.475, 9.019, 7.522], [4.297, 5.393, 9.799], [7.624, 8.388, 6.087], [8.268, 2.624, 4.697], [1.683, 2.252, 10.005], [6.507, 10.309, 1.064], [2.52, 3.788, 7.217], [10.277, 0.082, 8.683], [5.941, 4.044, 4.388], [10.79, 3.716, 5.055], [2.12, 10.303, 10.381], [6.598, 6.644, 3.558], [2.42, 6.541, 6.497], [6.557, 3.613, 1.221], [7.615, 1.378, 9.986], [5.221, 7.526, 6.16], [5.063, 5.111, 7.172], [8.62, 5.994, 9.051], [9.888, 10.758, 0.949], [10.602, 0.926, 4.17], [0.849, 0.824, 6.453]], "Sn": [[10.258, 4.741, 3.449], [8.332, 0.566, 8.291], [5.809, 5.885, 5.267], [8.048, 3.136, 10.825], [10.457, 1.315, 2.234], [1.721, 2.084, 7.976], [8.882, 7.925, 9.698], [3.178, 5.505, 8.108], [5.742, 10.515, 2.97], [4.797, 7.457, 10.293], [6.734, 5.485, 8.318], [3.466, 8.027, 5.399], [9.925, 2.066, 5.838], [4.408, 2.606, 4.425], [7.309, 3.142, 3.021], [4.721, 0.448, 6.512], [9.111, 7.116, 5.974], [4.898, 6.96, 2.492], [6.0, 0.121, 10.136], [2.877, 1.15, 0.55], [2.979, 9.614, 8.681], [2.459, 4.552, 2.49], [10.636, 9.868, 6.929]], "Zn": [[8.353, 9.69, 1.429], [0.725, 3.626, 0.187], [1.621, 0.344, 4.625], [6.213, 8.709, 7.382], [1.571, 4.824, 5.611], [6.99, 2.918, 6.171], [8.035, 6.691, 2.255], [0.155, 10.141, 10.393], [0.766, 7.227, 7.855], [0.338, 7.86, 3.725], [7.845, 9.964, 5.061]]}}, "structure_relaxed_by_dft": {"cubic_cell_side_angstrom": 10.83, "positions_angstrom": {"In": [[2.624, 9.388, 2.304], [4.775, 3.777, 0.212], [10.218, 4.701, 8.396], [1.476, 7.137, 0.223]], "O": [[9.48, 6.591, 3.981], [10.545, 5.885, 6.675], [4.65, 1.629, 10.402], [8.972, 0.137, 6.34], [6.098, 7.063, 0.893], [8.601, 2.12, 1.784], [7.836, 9.65, 9.4], [4.588, 8.798, 3.367], [4.731, 9.457, 9.732], [9.795, 3.702, 10.222], [1.448, 5.235, 0.905], [0.937, 8.267, 1.958], [3.929, 6.359, 4.231], [1.257, 5.644, 9.015], [6.236, 0.09, 7.932], [8.36, 2.426, 7.376], [3.109, 7.554, 9.106], [7.706, 9.995, 3.208], [5.182, 2.39, 6.278], [3.247, 0.771, 8.012], [6.289, 7.349, 8.871], [2.083, 9.126, 4.429], [6.67, 3.935, 9.522], [0.345, 3.271, 2.213], [10.788, 2.892, 7.593], [4.011, 9.436, 6.896], [8.723, 7.821, 0.854], [3.451, 7.703, 1.032], [3.425, 0.915, 4.908], [5.735, 1.775, 3.131], [3.165, 2.956, 1.39], [1.182, 5.711, 3.656], [7.561, 5.52, 6.396], [0.076, 8.169, 9.953], [10.359, 8.668, 5.301], [9.643, 8.191, 7.755], [2.796, 3.685, 4.264], [8.545, 4.712, 2.42], [5.947, 10.632, 5.066], [4.269, 5.138, 1.903], [4.006, 0.012, 1.832], [1.519, 0.619, 2.039], [1.467, 9.011, 7.525], [4.308, 5.39, 9.79], [7.608, 8.358, 6.072], [8.254, 2.644, 4.707], [1.692, 2.248, 10.0], [6.497, 10.276, 1.054], [2.531, 3.775, 7.224], [10.273, 0.092, 8.678], [5.923, 4.055, 4.363], [10.775, 3.71, 5.048], [2.129, 10.288, 10.379], [6.596, 6.639, 3.564], [2.426, 6.533, 6.494], [6.543, 3.617, 1.231], [7.612, 1.382, 9.988], [5.217, 7.522, 6.17], [5.06, 5.104, 7.167], [8.614, 5.987, 9.046], [9.878, 10.753, 0.938], [10.572, 0.923, 4.169], [0.853, 0.819, 6.444]], "Sn": [[10.245, 4.736, 3.445], [8.325, 0.575, 8.286], [5.801, 5.883, 5.268], [8.039, 3.135, 0.004], [10.447, 1.312, 2.233], [1.717, 2.078, 7.97], [8.873, 7.92, 9.68], [3.178, 5.498, 8.1], [5.743, 10.505, 2.966], [4.798, 7.451, 10.287], [6.729, 5.476, 8.314], [3.461, 8.021, 5.398], [9.909, 2.066, 5.834], [4.405, 2.609, 4.414], [7.301, 3.138, 3.025], [4.716, 0.456, 6.505], [9.112, 7.107, 5.963], [4.895, 6.955, 2.493], [5.996, 0.124, 10.126], [2.879, 1.151, 0.557], [2.981, 9.606, 8.669], [2.453, 4.548, 2.491], [10.627, 9.862, 6.919]], "Zn": [[8.35, 9.678, 1.42], [0.723, 3.622, 0.183], [1.612, 0.344, 4.604], [6.223, 8.72, 7.387], [1.56, 4.825, 5.613], [6.983, 2.967, 6.187], [8.012, 6.675, 2.229], [0.163, 10.134, 10.382], [0.761, 7.222, 7.864], [0.334, 7.849, 3.71], [7.842, 9.951, 5.057]]}}, "run_times": ["melt and quench on the learned potential PET-MAD-S 1.6 (with VASP's single points, to correct its pressure), 6 runs (99 to 101 atoms): 3,206 to 5,597 s each on 16 vCPUs (AMD EPYC, Intel Xeon).", "r²SCAN+rVV10 relaxation in VASP, 6 runs (99 to 101 atoms): 605 to 2,005 s each on 16 vCPUs (AMD EPYC, Intel Xeon).", "r²SCAN response to a field in VASP, 4 runs (101 atoms): 1,689 to 3,476 s each on 16 vCPUs (AMD EPYC, Intel Xeon).", "r²SCAN+rVV10 force constants in VASP, 4 runs (101 atoms): 1,801 to 5,408 s each on 16 vCPUs (AMD EPYC, Intel Xeon).", "r²SCAN+rVV10 elastic constants in VASP, 6 runs (99 to 101 atoms): 3,162 to 7,965 s each on 16 vCPUs (AMD EPYC, Intel Xeon).", "HSE06 levels in VASP, 4 runs (101 atoms): 329 to 735 s each on 16 vCPUs (AMD EPYC, Intel Xeon).", "r²SCAN optical spectrum in VASP, 4 runs (101 atoms): 1,134 to 2,714 s each on 16 vCPUs (AMD EPYC, Intel Xeon)."]}